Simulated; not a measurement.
{"formula": "CoPd12Cu3", "space_group": "P4/mmm", "property": "magnetocrystalline anisotropy and orbital moments", "method": {"name": "r²SCAN with spin–orbit coupling, in the projected form, by second variation, summed by tetrahedra", "program": "dft", "known_error": "On 20 ferromagnetic metals in our tests, given their measured structures and orders, it had the measured easy direction for 16 and the anisotropy constant within a factor of two for 10, but another order can reverse its sign. r²SCAN has no unique form for spins that can tilt. On 60 random magnets with small cells, in the DFT code but with smearing, older PAW data and coarser k-meshes, the spin–orbit part in its multicollinear form, which we trust less, differed from the projected form's by a median of 21%, and had the other sign for 6. In the projected form, second variation came within 10% of self-consistent runs for 56 of the 58 of those that had both."}, "notes": ["These values belong to the calculated collinear order, which may well not be the real one, and another order would have others.", "The anisotropy is for 0 K, and includes the dipolar energy. We haven't tested the orbital moments against measurements.", "An element's sites are numbered as they come in the structure.", "The remaining notes are on the crystal's structure and ground state.", "r²SCAN puts the magnetic metals Cr, Fe and Co too low in energy beside many of their compounds, so one that has been made can seem unstable, most of all where that element is among its competing phases.", "r²SCAN can give a metal moments that are too large, or that the real one lacks, and can choose the wrong order."], "caution": "The crystal's structure or ground state is in some doubt; see the notes after the results.", "values": {"anisotropy_constant_MJ_per_m3": 0.3, "anisotropy_energy_meV_per_magnetic_atom": 0.43, "easy_axis": "c", "direction_is_clear_of_the_k_point_error": true, "spin_magnetisation_T": 0.18, "orbital_moments_μB": {"spins along c": {"Co": 0.087, "Pd1": 0.034, "Pd2": 0.001, "Pd3": 0.011, "Pd4": 0.02, "Pd5": 0.003}, "spins along a": {"Co": 0.082, "Pd1": 0.029, "Pd2": 0.004, "Pd3": 0.015, "Pd4": 0.019, "Pd5": 0.003}}}, "structure": {"cell": {"a": 3.838, "c": 15.389}, "sites": [["Co", "1a", 0, 0, 0], ["Pd", "1c", 0.5, 0.5, 0], ["Pd", "1d", 0.5, 0.5, 0.5], ["Pd", "2h", 0.5, 0.5, 0.2504], ["Pd", "4i", 0, 0.5, 0.1249], ["Pd", "4i", 0, 0.5, 0.3754], ["Cu", "1b", 0, 0, 0.5], ["Cu", "2g", 0, 0, 0.2509]], "relaxed_in": "r²SCAN", "starting_structure": "a calculated one from the Alexandria database"}, "ground_state": {"method": "r²SCAN", "program": "dft", "energy_above_hull_meV_per_atom": 14, "magnetic_order": "ferromagnetic", "kind_of_order_is_decided_in_this_method": false}, "notes_on_the_results": {"notes": ["Spin–orbit coupling is added to the collinear state by second variation. In r²SCAN the spin moments within atomic spheres are Co 2.35, Pd1 0.24, Pd3 0.11, Pd4 0.20, Pd5 0.03 μB.", "The easy axis is c. Spins at right angles to it, along a, cost 0.43 meV per magnetic atom more, so K = 0.301 MJ/m³, to within about 0.035 from the k-points and how they are summed.", "In meV per magnetic atom, the energy along a less that along c is made of +0.399 from spin–orbit coupling in second variation with smearing, +0.061 from removing the smearing and −0.035 from the dipolar fields between the atoms (without a sample's shape). Half the change in each element's spin–orbit energy is Co +0.056, Pd +0.309, Cu +0.001. That splits what two elements cause together equally between them, and would add up to the first part if second order were exact.", "Orbital moments are means over a site's atoms, projected on orthogonalised (Löwdin) atomic orbitals, in second variation, and positive where parallel to the atom's spin.", "The anisotropy field 2|K|/M would be 4.2 T and the hardness 3.40, but no field, magnetic hardness or energy product is given as a value where μ₀M is under 0.2 T.", "The dipolar part is summed over the spin density of the run without spin–orbit coupling. It leaves out each atom's field on itself, taking an atom to be all the points that lie nearest to it.", "In its projected form, r²SCAN sees the spin density only along the direction that is being tested, so a tilt of the spins away from that direction has no exchange field.", "The finest k-mesh has 1,600 points. The directions' energies are summed on it by tetrahedra, which have no smearing but converge more slowly with the k-mesh. The density, the spin and orbital moments and the elements' shares have a Gaussian smearing of 0.1 eV. The PAW data and the cutoff, of 561 eV, are the defaults of the DFT code.", "The remaining notes are on the crystal's structure and ground state.", "The magnetic order is undecided, since the lowest states are too close to rank with confidence."]}, "run_times": {"this_property": ["r²SCAN single point (16 atoms, 200 k-points, spin-polarised): 44 s on 8 vCPUs (Intel Xeon).", "NumPy and SciPy, dipolar sum over the spin density: 8 s on 8 vCPUs (Intel Xeon).", "r²SCAN single point with force-theorem magnetic anisotropy, continued from the converged state (16 atoms, 200 k-points, 1,600-point k-mesh for the non-self-consistent bands, spin-polarised): 4.5 min on 8 vCPUs (Intel Xeon).", "Together these used 43 vCPU-minutes."]}}